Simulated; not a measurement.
{"formula": "Ca3Al2TiSi3O13F2", "space_group": "P-1", "property": "orbital make-up of the electronic states", "method": {"name": "r²SCAN, with Löwdin's projections of the states", "program": "our DFT code", "known_error": "In our tests on 61 crystals, our DFT code and VASP agreed within 0.05 eV on a centre and 1 point on a share nine times in ten, but another choice of orbitals often changes a share by 10 to 60% of itself, and typically moves a centre by 0.1 eV, or by 0.3 for an early metal's d and 0.7 for a metal's p."}, "notes": ["Our DFT code projects the states on free atoms' orbitals, made orthogonal by Löwdin's method, and our own script averages over energy, so counts and shares are approximate.", "A shell's centre is the mean energy of the middle 80% of its filled states, over all its element's atoms, and its marks are the means around their 10% and 90% points. Its count includes its share of the bonds, so a formally empty shell has one too.", "What a shell has below the lowest energy that is counted, as in the 2s bands of N, O and F, is left out, so its count can be short.", "Energies are from the valence-band top, and states are counted down to −12 eV. A shell may have gaps between its marks, so its centre is a mean and needn't be a level. Weight in a distant band can pull a mark far out, and the centre too.", "The shares of the highest filled and the lowest empty state are means over any states that are degenerate with them. Those within 0.3 eV can differ, since a flatter band nearby can outweigh that state.", "The rest of the states lies in shells that aren't named, such as most elements' outer s, or in no orbital, as between the atoms. Most metals' empty p shells aren't projected on, so their neighbours' counts and shares take in part of that weight.", "The empty d shell of Ca is projected on for the shares, and not for the counts.", "The d shell of Ca is wide enough to take in part of the neighbours' states, so its weight in the filled states can be too high.", "The remaining notes are on the crystal's structure and ground state.", "In a wide-gap oxide of Ti, V, Nb, Ta, Mo or W, the gap in r²SCAN is typically 0 to 15% below the measured edge of absorption, by our tests."], "structure": {"cell": {"a": 5.369, "b": 6.97, "c": 14.681, "alpha": 83.85, "beta": 87.11, "gamma": 75.56}, "sites": [["Ca", "2i", 0.1133, 0.4738, 0.7746], ["Ca", "2i", 0.2191, 0.1965, 0.5541], ["Ca", "2i", 0.4421, 0.142, 0.1128], ["Al", "2i", 0.3334, 0.1678, 0.335], ["Al", "2i", 0.3336, 0.6683, 0.3356], ["Ti", "1a", 0, 0, 0], ["Ti", "1c", 0, 0.5, 0], ["Si", "2i", 0.0882, 0.9767, 0.767], ["Si", "2i", 0.2476, 0.6871, 0.5611], ["Si", "2i", 0.4221, 0.6451, 0.1107], ["O", "2i", 0.004, 0.1853, 0.6998], ["O", "2i", 0.0421, 0.184, 0.4136], ["O", "2i", 0.0997, 0.2264, 0.0222], ["O", "2i", 0.1192, 0.0326, 0.8707], ["O", "2i", 0.1235, 0.1568, 0.2357], ["O", "2i", 0.2111, 0.5126, 0.1082], ["O", "2i", 0.2173, 0.6362, 0.4568], ["O", "2i", 0.2975, 0.4983, 0.914], ["O", "2i", 0.3285, 0.4791, 0.629], ["O", "2i", 0.3534, 0.8454, 0.039], ["O", "2i", 0.377, 0.8465, 0.7429], ["O", "2i", 0.4529, 0.7002, 0.2139], ["O", "2i", 0.4582, 0.8213, 0.5647], ["F", "2i", 0.2458, 0.4405, 0.3121], ["F", "2i", 0.4215, 0.8958, 0.3587]], "relaxed_in": "r²SCAN", "starting_structure": "a calculated one from the Materials Project"}, "values": {"filled_shells": {"Al 3p": {"electrons_per_atom": 0.6, "centre_eV": -4.77, "lower_mark_eV": -6.7, "upper_mark_eV": -2.0}, "Ti 3d": {"electrons_per_atom": 1.9, "centre_eV": -2.99, "lower_mark_eV": -4.8, "upper_mark_eV": -1.0}, "Si 3p": {"electrons_per_atom": 0.9, "centre_eV": -3.91, "lower_mark_eV": -5.0, "upper_mark_eV": -2.0}, "O 2p": {"electrons_per_atom": 5.2, "centre_eV": -2.23, "lower_mark_eV": -5.0, "upper_mark_eV": -0.4}, "F 2p": {"electrons_per_atom": 5.7, "centre_eV": -5.2, "lower_mark_eV": -7.3, "upper_mark_eV": -3.0}}, "shares_within_0.3_eV_of_the_valence_band_top_percent": {"O 2p": 95, "Ca 3d": 2, "Ti 3d": 1, "the rest": 2}, "shares_within_0.3_eV_of_the_conduction_band_bottom_percent": {"Ti 3d": 88, "O 2p": 8, "Si 3p": 1, "Ca 3d": 1, "the rest": 2}, "shares_of_the_highest_filled_state_percent": {"O 2p": 95, "Ti 3d": 2, "Ca 3d": 1, "the rest": 1}, "shares_of_the_lowest_empty_state_percent": {"Ti 3d": 90, "O 2p": 6, "Si 3p": 1, "Ca 3d": 1, "the rest": 2}}, "ground_state": {"method": "r²SCAN", "program": "our DFT code", "energy_above_hull_meV_per_atom": 4, "magnetic_order": "none"}, "run_times": {"this_property": ["Our DFT code, r²SCAN single point with density of states, 2 runs (48 atoms, 60 k-points, 396-point k-mesh for the density of states): 3.2 to 3.3 min each on 16 vCPUs (AMD EPYC).", "Of these, the runs added for the analysis of the shells (methods run: r²SCAN) used 53 vCPU-minutes.", "Of these, the runs added for the analysis of the band edges (methods run: r²SCAN) used 51 vCPU-minutes.", "A calculation may also rest on runs that weren't added for it."]}}